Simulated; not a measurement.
{"formula": "CaYAgTe3", "space_group": "Cmcm", "property": "effective masses", "method": {"name": "r²SCAN+rVV10 without spin–orbit coupling or phonons, as the bare bands' conductivity masses, averaged over each edge's carriers at 300 K", "program": "The DFT code and BoltzTraP2 26.3.1", "known_error": "In our tests against HSE06 with spin–orbit coupling, r²SCAN's mean masses were 8% off for the electrons of 12 semiconductors and 13% off for the holes of nine, which were mostly too light."}, "notes": ["A carrier's mass is the harmonic mean over directions.", "The distance to the next band is the least at one k-point, among the states within 0.1 eV of the edge.", "Spin–orbit coupling on its heavy atoms can change the masses markedly.", "Coordinates of k are in the reciprocal axes of the conventional cell.", "The remaining notes are on the crystal's structure and ground state.", "r²SCAN+rVV10 puts Cu's and Ag's filled d levels too high, so such a compound's gap is typically 0.6 to 1.1 eV too narrow, and can close.", "With spin–orbit coupling a gap in r²SCAN+rVV10 is usually too narrow, so it needn't be nearer the real one than the gap without."], "structure": {"cell": {"a": 4.303, "b": 14.41, "c": 11.321}, "sites": [["Ag", "4c", 0, 0.4754, 0.25], ["Ca", "4c", 0, 0.7655, 0.25], ["Y", "4a", 0, 0, 0], ["Te", "4c", 0, 0.099, 0.25], ["Te", "8f", 0, 0.3542, 0.0611]], "relaxed_in": "r²SCAN+rVV10", "starting_structure": "a calculated one from the Alexandria database"}, "values": {"electron_mass_mₑ": 0.68, "electron_masses_by_direction_mₑ": {"along a": 0.32, "along c": 1.5, "along b": 1.6}, "electron_density_of_states_mass_mₑ": 1.0, "effective_density_of_conduction_states_at_300_K_per_cm3": 2.6e+19, "conduction_bottom_at": "zone-boundary point k = (0, 1, 0)", "distance_to_the_next_conduction_band_eV": 0.05, "hole_mass_mₑ": 0.53, "hole_masses_by_direction_mₑ": {"along c": 0.24, "along b": 1.2, "along a": 1.3}, "hole_density_of_states_mass_mₑ": 0.73, "effective_density_of_valence_states_at_300_K_per_cm3": 1.6e+19, "valence_top_at": "Γ", "distance_to_the_next_valence_band_eV": 0.01}, "ground_state": {"method": "r²SCAN+rVV10", "program": "dft", "energy_above_hull_meV_per_atom": 27, "magnetic_order": "none"}, "run_times": {"this_property": ["r²SCAN+rVV10 single point with band energies, 6 runs (12 atoms, 24 k-points): from 9 s (bands at 40 k-points) to 22 s (bands at 320 k-points) on 16 vCPUs (AMD EPYC), summing to 99 s.", "BoltzTraP2, band interpolation and Boltzmann transport (12 atoms, 5 bands, 466 irreducible k-points): 26 s on 4 vCPUs (AMD EPYC).", "Together these used 28 vCPU-minutes."]}}